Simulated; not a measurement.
{"formula": "Au11Bi3", "space_group": "Immm", "property": "Bader charges", "method": {"name": "r²SCAN, with Bader's analysis of the density", "program": "our DFT code", "known_error": "In our tests on over 100 crystals, our DFT code's and VASP's mean charges of an element differed by 0.01 e in the median, and by about 0.3 e at most, in perchlorates, where our DFT code's match a calculation with all the electrons."}, "notes": ["Sites are numbered by element in the order of the structure's list, and are given only where an element's atoms differ by 0.05 e or more.", "A Bader charge is not an oxidation state: in a salt it's usually smaller, and in an alloy it also counts how the atoms share the space.", "Our own script averages the atoms' charges, and gives any maximum of the density on a bond between two like atoms of a non-metal or metalloid to those atoms.", "Electrons between the atoms, as in an electride, count as an atom's unless the density has a maximum there.", "The values leave out spin–orbit coupling."], "structure": {"cell": {"a": 4.188, "b": 11.29, "c": 12.229}, "sites": [["Au", "2a", 0, 0, 0], ["Au", "4h", 0, 0.3342, 0.5], ["Au", "8l", 0, 0.1276, 0.3717], ["Au", "8l", 0, 0.2054, 0.1568], ["Bi", "2d", 0.5, 0, 0.5], ["Bi", "4j", 0.5, 0, 0.2042]], "relaxed_in": "r²SCAN", "starting_structure": "a calculated one from the Alexandria database"}, "values": {"mean_charges_e": {"Au": -0.21, "Bi": 0.75}, "charges_of_unlike_sites_e": {"Au1": -0.17, "Au2": -0.15, "Au3": -0.29, "Au4": -0.16, "Bi1": 0.69, "Bi2": 0.78}, "mean_basin_volumes_Å3": {"Au": 20.1, "Bi": 22.6}}, "ground_state": {"method": "r²SCAN", "program": "our DFT code", "energy_above_hull_meV_per_atom": 70, "magnetic_order": "none"}, "run_times": {"this_property": ["Our DFT code, r²SCAN single point with Bader charges (14 atoms, 288 k-points): 12 s on 16 vCPUs (AMD EPYC)."]}}